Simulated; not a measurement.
{"formula": "Ba3AuAs", "space_group": "C2/m", "property": "Bader charges", "method": {"name": "r²SCAN+rVV10, with Bader's analysis of the density", "program": "our DFT code", "known_error": "In our tests on over 100 crystals, our DFT code's and VASP's mean charges of an element differed by 0.01 e in the median, and by about 0.3 e at most, in perchlorates, where our DFT code's match a calculation with all the electrons."}, "notes": ["A Bader charge is not an oxidation state: in a salt it's usually smaller, and in an alloy it also counts how the atoms share the space.", "Our own script averages the atoms' charges, and gives any maximum of the density on a bond between two like atoms of a non-metal or metalloid to those atoms.", "Electrons between the atoms, as in an electride, count as an atom's unless the density has a maximum there.", "The values leave out spin–orbit coupling."], "caution": "The crystal's structure or ground state is in some doubt; see the notes after the results.", "values": {"mean_charges_e": {"Ba": 1.16, "Au": -1.59, "As": -1.88}, "mean_basin_volumes_Å3": {"Ba": 31.9, "Au": 46.7, "As": 43.2}}, "structure": {"cell": {"a": 16.667, "b": 5.645, "c": 9.657, "beta": 125.16}, "sites": [["Ba", "4i", 0.0864, 0, 0.4184], ["Ba", "4i", 0.2504, 0, 0.2379], ["Ba", "4i", 0.4036, 0, 0.0739], ["Au", "4i", 0.3412, 0, 0.6682], ["As", "4i", 0.1554, 0, 0.8134]], "relaxed_in": "r²SCAN+rVV10", "starting_structure": "a calculated one from the Alexandria database"}, "ground_state": {"method": "r²SCAN+rVV10", "program": "our DFT code", "energy_above_hull_meV_per_atom": 79, "magnetic_order": "ferromagnetic"}, "notes_on_the_results": {"notes": ["The remaining notes are on the crystal's structure and ground state.", "The crystal's relaxation moved far from the starting structure.", "DFT often gives a metal weak moments that the real one lacks, so this one's may not be real."]}, "run_times": {"this_property": ["Our DFT code, r²SCAN+rVV10 single point with Bader charges (10 atoms, 270 k-points, spin-polarised): 8.7 min on 16 vCPUs (AMD EPYC)."]}}